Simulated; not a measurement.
{"formula": "Ba6Au2Ga", "space_group": "Fmmm", "property": "magnetic moments under pressure", "method": {"name": "r²SCAN+rVV10, from cells of slightly less and more volume with the shape and atoms relaxed, at 0 K", "program": "dft", "known_error": "In our tests of r²SCAN on three strongly magnetic metals, the net moment's fall with pressure was within 12% of the measured one in two of them, but three times too small in YFe₂, and in 29 crystals whose d ln m/d ln V was 1 or more, another meta-GGA found no magnetic order in half, and typically differed by a factor of two in the rest."}, "notes": ["Its molecules, chains or layers are only weakly bound to one another, so the modulus, and any slope per GPa, is rough.", "The values leave out spin–orbit coupling."], "caution": "Some of these results are doubtful; see the notes after them.", "structure": {"cell": {"a": 5.742, "b": 15.192, "c": 17.132}, "sites": [["Ba", "8h", 0, 0.3747, 0], ["Ba", "16m", 0, 0.1218, 0.1685], ["Au", "8i", 0, 0, 0.3376], ["Ga", "4a", 0, 0, 0]], "relaxed_in": "r²SCAN+rVV10", "starting_structure": "a calculated one from the Alexandria database"}, "values": {"log_moment_slope_with_log_volume": 5.22, "hydrostatic_bulk_modulus_GPa": 18.7}, "ground_state": {"method": "r²SCAN+rVV10", "program": "dft", "energy_above_hull_meV_per_atom": 3, "magnetic_order": "ferromagnetic", "kind_of_order_is_decided_in_this_method": false}, "notes_on_the_results": {"notes": ["With 2% less and more volume (steps of 0.02 in ln V), and the shape and atoms relaxed, in the same magnetic order, the pressure changes by +0.39 and −0.36 GPa, which is a bulk modulus of 18.7 GPa. Each 1% of volume changes a by 0.26%, b by 0.49% and c by 0.26%.", "The integral of the spin density's size, which is 0.06 μB per atom, changes by −11.91% when squeezed and by +8.96% when stretched, so d ln m/d ln V is 5.22. The net moment changes by +0.002 and −0.008 μB per formula unit.", "Its elastic constants didn't settle whether the structure is mechanically stable, and these results are for it with its symmetry kept.", "The remaining notes are on the crystal's structure and ground state.", "The magnetic order is undecided, since the lowest states are too close to rank with confidence. DFT often gives a metal weak moments that the real one lacks, so this one's may not be real."]}, "run_times": {"this_property": ["r²SCAN+rVV10 relaxation in a fixed cell, 6 runs (9 atoms, 324 k-points, spin-polarised): from 55 s (1 step) to 1.9 min (3 steps) on 16 vCPUs (AMD EPYC), summing to 8.3 min."]}}